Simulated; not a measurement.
{"formula": "TlAsF6", "space_group": "R-3", "property": "lattice thermal conductivity", "of": {"temperature_K": 300}, "method": {"name": "the phonons' Boltzmann equation with three-phonon, four-phonon and isotope scattering, and wave-like tunnelling between branches, on forces from r²SCAN", "program": "The DFT code, phono3py 4.13 and FourPhonon 1.3, with our own scripts for the force constants", "known_error": "Our test against measurement left out runs that failed such a check."}, "notes": ["The crystal is taken as perfectly ordered, and any mixing of its elements on one kind of site, as in a solid solution, would usually lower the conductivity, and greatly if their masses differ widely.", "Wavevectors q are in the reciprocal axes of the conventional cell.", "The vibrations are calculated without spin–orbit coupling, which can shift them with such heavy atoms.", "The remaining notes are on the crystal's structure and ground state.", "Without spin–orbit coupling, the gap in r²SCAN of a halide of Tl or Pb is typically about 10% too narrow.", "With spin–orbit coupling a gap in r²SCAN is usually too narrow, so it needn't be nearer the real one than the gap without."], "caution": "Some of these results are doubtful; see the notes after them.", "structure": {"cell": {"a": 7.471, "c": 7.524}, "sites": [["Tl", "3a", 0, 0, 0], ["As", "3b", 0, 0, 0.5], ["F", "18f", 0.0585, 0.2118, 0.635]], "relaxed_in": "r²SCAN", "starting_structure": "a calculated one from the Materials Project"}, "values": {"conductivity_W_per_m_K": null}, "ground_state": {"method": "r²SCAN", "program": "dft", "energy_above_hull_meV_per_atom": 0, "magnetic_order": "none"}, "notes_on_the_results": {"notes": ["The conductivity isn't settled, since the fitted force constants miss the harmonic forces by 5.3%, where the limit is 5%. That is a failure of the fit, which can come of displacing a loosely held atom too far, and isn't a finding about the crystal.", "Its phonons' widths are on average 31.8% of their frequencies, counting none as over 100%, where we trust this perturbation theory only up to 8%. Without four-phonon scattering, whose calculated rates are unsure once they are so high, the mean width would be 5.1%. The solution itself came to 0.57 W/(m K), as a mean over directions. That and the figures below may be far off, and count as no values. In our tests, crystals that were too anharmonic mostly came out at 0.4 to 0.9 times their measured conductivities, but CuI at 4 times. The force constants were fitted to the forces in 170 randomly displaced supercells, with Born charges found by perturbation theory with r²SCAN.", "By direction, the solution came to 0.54 W/(m K) in the plane of a and b, and 0.65 along c.", "The heat capacity is 2.19 MJ/(m³ K). In displacements as large as classical thermal motion's, the cubic forces are 15% of the harmonic ones. The strongest bonds set that figure, which says little of a loosely held atom. Over all the modes, most of which carry little heat, the phonons' widths are on average 31.8% of their frequencies, and would be 5.1% without four-phonon scattering. Four-phonon collisions make 65% of the scattering of those that carry the heat.", "Half of the heat is carried by phonons below 38 cm⁻¹, and nine tenths below 393, in a spectrum that reaches 718 and whose widest gap runs from 407 to 548. Half is carried by free paths of over 1.2 nm, in modes that hold 3.8% of the heat capacity. Half is carried by phonons that are faster than 0.84 km/s, and half by those that live longer than 1.5 ps. These medians follow whichever modes still carry the heat, so more scattering can raise them.", "By frequency, in steps of 50 cm⁻¹ from zero, the shares of the heat are 56, 4, 0, 0, 1, 0, 1, 33 and 1%, with 4% above 450. By branch, counted from the lowest at each wavevector, the first 6 carry 21, 13, 20, 2, 1 and 1%, and the other 18 together 42%.", "These are the 8 modes with the largest shares of the heat on this mesh of 1,701 wavevectors, each with its number of equivalent wavevectors, its frequency, speed and lifetime, and their joint share: branch 3 at q = (1/9, 0, 0), ×6, 13 cm⁻¹, 2.3 km/s, 4.6 ps, 3.1%; branch 2 at q = (1/9, 0, 0), ×6, 9 cm⁻¹, 1.5 km/s, 6.6 ps, 2.0%; branch 3 at q = (1/9, 0, 1/7), ×6, 19 cm⁻¹, 2.2 km/s, 2.5 ps, 1.5%; branch 1 at q = (1/9, 0, 0), ×6, 4 cm⁻¹, 0.68 km/s, 24 ps, 1.5%; branch 1 at q = (1/9, 0, 1/7), ×6, 8 cm⁻¹, 1.3 km/s, 6.8 ps, 1.4%; branch 3 at q = (0, 1/9, 1/7), ×6, 18 cm⁻¹, 2.2 km/s, 2.2 ps, 1.3%; branch 2 at q = (0, 1/9, 1/7), ×6, 12 cm⁻¹, 1.6 km/s, 4.1 ps, 1.3%; branch 1 at q = (0, 1/9, 1/7), ×6, 10 cm⁻¹, 1.6 km/s, 3.1 ps, 1.0%. The modes nearest Γ also stand for the longer waves that the mesh misses, so their shares, and those of the lowest frequencies, depend on the mesh. The four-phonon rates are sampled at random, so the lifetime and share of a mode that is scattered mostly that way can be far off.", "It would be the same with one isotope of each element, and the same by relaxation times. Tunnelling between modes gives 74% of it, or 0.42 W/(m K), which is left out of the shares of the heat above. In grains of 100 nm, whose walls scatter every phonon, it is 0.57 W/(m K), or 100% as much. That includes 0.42 W/(m K) of tunnelling, which was calculated again with the walls' scattering added to the modes' widths. Of the heat in those grains, tunnelling aside, half is carried below 40 cm⁻¹ and nine tenths below 393, and the lowest three branches carry 53%. With tunnelling, the conductivity within such a grain is 0.53 W/(m K) along a, 0.53 along b and 0.64 along c. Tunnelling isn't calculated again for the mean value with one isotope of each element, but is held at 0.42 W/(m K). No value is given without four-phonon scattering, since it came out over three times as high or unphysical, as can happen where a mode has almost no three-phonon decay on the mesh.", "By the fitted force constants, the lowest optical mode at Γ is 43 cm⁻¹, moving the atoms mostly perpendicular to c, with 48% of its kinetic energy on Tl, 33% on F and 19% on As; and the lowest mode of the waves that double the cell, at q = (0, 1/2, 1), is 23 cm⁻¹, moving the atoms mostly along c, with 60% of its kinetic energy on Tl, 24% on F and 15% on As. Under 40 cm⁻¹ the fit can be off by tens of cm⁻¹, and can hide a weak instability. A mode can be low because its atoms are heavy, so these shares needn't show which atom is held most loosely.", "At 300 K its phonons are strongly damped. Heat then also shifts their frequencies, which is left out, and can change the value by a third or more.", "A separate calculation of its harmonic spectrum, by frozen waves, found no imaginary mode at its own wavevectors."]}, "run_times": {"this_property": ["Drawing of randomly displaced supercells: 2 s on 4 vCPUs (AMD EPYC).", "r²SCAN single point, 172 runs: from 5 s (24 atoms, 6 k-points) to 23 s (40 atoms, 9 k-points) on 4 vCPUs (AMD EPYC), summing to 39 min.", "r²SCAN single point, 2 runs (40 atoms, 12 k-points): 9 to 11 s each on 16 vCPUs (AMD EPYC).", "r²SCAN DFPT permittivity and Born charges with their ground state (8 atoms, 81 k-points, further k-points of its own for the field's response): 7 s on 16 vCPUs (AMD EPYC).", "phono3py and FourPhonon, phonon Boltzmann transport with three-phonon scattering and randomly sampled four-phonon processes, after a fit of force constants to given forces (8 atoms, 1,701 three-phonon q-points): 6.8 min on 16 vCPUs (AMD EPYC).", "Together these used 4.5 vCPU-hours."]}}